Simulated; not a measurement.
{"material": "amorphous SiO₂/largely crystalline HfO₂ with an oxide layer of 50% Sn and 50% Te", "family": "dipole layers between amorphous silica and largely crystalline hafnia", "design": {"dopant": "Sn", "codopant": "Te", "share": 50}, "added_cations_1e14_per_cm2": {"Sn": 3.63, "Te": 3.63}, "method": "Learned potentials made this structure. NEP89 quenched the two films, and PET-MAD relaxed them, and then, with every mass set to 25 u, melted the middle of the stack at 5000 K, held it at 3200 K for 4.5 ps, cooled it to 1400 K in 9 ps and then to 100 K, and relaxed it. r²SCAN at 500 eV (PAW, Γ point, dipole correction) then relaxed it for up to 12 steps, towards 0.12 eV/Å. Atoms tagged 0 stayed where the potentials put them, and those tagged 2 moved as one body. The undoped stacks' and crystalline oxides' values were calculated beforehand in the DFT code, with the same PAW files. A threshold shift is the vacuum step of a blank, which is the same stack with a layer of HfO₂, less this stack's.", "check_against_measurements": "This method missed its check: for six elements, differences between mean shifts were 0.32 V off, where 0.25 was allowed and predicting no change gives 0.44. That supports a large change's direction, and not its size. The other quantities are unchecked. No measured shift was compared for Sn. No measured shift was compared for Te.", "limits": "There is no silicon channel, gate metal or fixed charge, and the layer was put at the interface by hand. The potentials have no explicit long-range electrostatics. PET-MAD's energies favour large dipoles more than r²SCAN's do, so it probably exaggerates differences between layers. The slab's free faces can set its gap. The melt's height is fixed by an assumed volume for each oxide, which the added thickness mostly repeats.", "note": "This is one small glass. Its step scatters from glass to glass by 0.6 to 1.2 V, depending on the layer, so only the mean of many is a prediction. A state's shares are as the DFT code divides it among the atoms, and another division would give other shares.", "zero_of_the_shifts": "The blank only adds HfO₂ to HfO₂, which should shift nothing, yet its vacuum step lies 0.26 ± 0.05 V from that of the stack with no layer, for an unknown cause. So the zero of these shifts is unsure by about that much, and those from the blank were mostly more negative than the measured ones.", "threshold_shift_of_all_cells_V": {"mean": -0.39, "standard_error": 0.078, "cells": 126, "mean_from_the_stack_with_no_layer": -0.134}, "r2SCAN": {"vacuum_step_hafnia_less_silica_eV": -1.55, "slab_gap_eV": 3.82, "highest_filled_state_shares": {"Si": 0.01, "O": 0.84, "Hf": 0.02, "Sn": 0.01, "Te": 0.13}, "lowest_empty_state_shares": {"Si": 0.01, "O": 0.48, "Hf": 0.07, "Sn": 0.1, "Te": 0.35}, "threshold_shift_V": 0.154, "largest_force_left_eV_per_angstrom": 0.056, "dopants": {"Sn": {"effective_coordination_number": 5.15, "oxygen_bond_angstrom": 2.037, "share_of_its_oxygens_on_Si": 0.15, "share_of_its_oxygens_on_Hf": 0.6}, "Te": {"effective_coordination_number": 3.19, "oxygen_bond_angstrom": 1.911, "share_of_its_oxygens_on_Si": 0.15, "share_of_its_oxygens_on_Hf": 0.46}}, "Si_O_Si_bridges": 45, "oxygens_on_one_Si": 6, "O_O_bonds": 0}, "structure_from_the_learned_potentials": {"cell_angstrom": [10.5, 10.5, 30.0], "elements": "Si O O Si O O O O O O O O O O Si O O O O Si O Si O Si O O O Si O O Si O Si Si O O O O O Si O O Si Si Si Si Si O O O O O O Si Si O O O Si Si Si Si O O O O O O Si Si O O O O Hf O O Hf Hf O O Hf O O O O O Hf Hf O O Hf Hf O O Hf O O O O O Hf O O O Hf Hf Hf O O Hf O O O Hf O O O O O O O O Hf O Hf Hf Hf Hf O O O O O O O O Hf Hf Hf Hf O O O O O O O O O O Sn O Te Te O Sn Sn O O Te O O Sn O Te O O", "tags": "100111110011010010000000101011011001100100010100000110010011110011111001221221222221111112221121211121212221121212221122112211212111221212221111111111111111111111111111", "positions_angstrom": [[5.799, 5.406, 9.994], [6.033, 1.217, 6.476], [3.886, 8.082, 8.792], [3.072, 2.739, 11.598], [4.62, 3.171, 11.874], [1.801, 6.572, 11.778], [0.541, 8.959, 12.115], [6.596, 4.028, 10.209], [4.447, 2.524, 8.203], [1.002, 2.716, 5.439], [2.778, 2.052, 13.051], [9.027, 5.023, 15.095], [8.086, 0.843, 8.162], [1.609, 8.216, 9.95], [3.244, 1.565, 8.732], [6.092, 9.52, 8.008], [2.139, 4.002, 11.264], [9.304, 9.105, 8.211], [6.905, 5.936, 6.205], [1.547, 9.244, 6.043], [5.449, 5.414, 8.455], [9.769, 4.477, 8.672], [0.288, 3.91, 7.572], [2.596, 6.413, 6.166], [7.308, 1.615, 10.914], [10.462, 9.365, 5.764], [10.014, 0.188, 10.251], [6.982, 0.121, 7.178], [4.518, 5.518, 11.028], [4.038, 4.741, 13.852], [2.14, 1.703, 6.054], [0.204, 4.869, 12.692], [6.76, 6.786, 12.105], [4.805, 9.402, 8.979], [7.857, 9.764, 6.11], [8.947, 3.304, 9.466], [5.665, 7.834, 12.659], [8.753, 5.523, 7.982], [1.642, 5.239, 5.568], [4.809, 4.699, 12.446], [5.622, 3.816, 6.303], [9.032, 7.354, 6.147], [8.516, 5.862, 6.418], [10.185, 10.337, 11.87], [4.952, 2.414, 6.652], [1.852, 8.171, 11.548], [9.152, 8.893, 6.576], [4.192, 6.049, 6.146], [2.104, 0.169, 5.502], [2.278, 7.878, 5.461], [9.487, 4.816, 5.557], [2.936, 1.778, 10.302], [3.267, 8.863, 12.131], [5.515, 5.344, 6.819], [2.284, 7.912, 8.543], [5.192, 9.316, 10.482], [2.138, 6.531, 7.721], [2.01, 1.713, 7.69], [8.794, 10.254, 9.238], [4.905, 9.119, 12.026], [1.032, 5.184, 11.347], [7.84, 3.123, 10.668], [3.814, 0.082, 8.57], [1.738, 9.137, 7.646], [0.164, 5.194, 9.93], [0.538, 0.963, 12.626], [7.669, 9.706, 10.293], [8.405, 3.533, 12.114], [7.32, 0.145, 11.608], [0.465, 4.179, 5.982], [3.65, 2.209, 5.704], [6.72, 6.664, 10.475], [7.286, 10.138, 24.494], [2.038, 3.127, 24.512], [7.575, 8.456, 20.416], [2.038, 10.131, 24.5], [4.481, 6.624, 24.561], [2.092, 8.56, 20.424], [5.91, 3.127, 23.02], [9.725, 3.131, 24.558], [7.285, 3.134, 24.488], [0.665, 10.132, 23.028], [9.727, 6.634, 24.552], [9.362, 4.956, 19.188], [5.692, 6.749, 17.093], [8.649, 10.203, 20.331], [8.648, 3.061, 20.655], [4.958, 3.369, 19.217], [7.742, 4.923, 20.505], [2.038, 6.634, 24.51], [4.481, 3.122, 24.556], [0.667, 3.133, 23.037], [2.194, 4.639, 20.447], [0.85, 3.07, 20.841], [10.05, 4.882, 22.742], [4.809, 10.087, 19.176], [2.074, 8.379, 22.548], [6.434, 4.866, 18.966], [6.146, 10.128, 20.874], [6.175, 3.204, 20.931], [7.322, 8.381, 22.543], [4.582, 3.63, 15.514], [10.048, 8.383, 22.736], [1.191, 6.55, 20.632], [2.077, 4.884, 22.555], [8.58, 8.382, 24.125], [3.33, 1.374, 24.133], [7.4, 1.416, 20.357], [1.454, 4.255, 18.578], [7.324, 4.889, 22.539], [2.094, 1.25, 20.286], [4.481, 10.124, 24.558], [7.094, 9.886, 15.109], [9.727, 10.132, 24.551], [8.577, 1.382, 24.122], [7.321, 1.382, 22.536], [6.182, 8.497, 18.906], [6.215, 6.699, 20.845], [10.049, 1.385, 22.738], [4.794, 1.375, 22.737], [0.936, 10.162, 20.998], [3.277, 0.86, 18.363], [4.799, 4.878, 22.745], [3.33, 8.374, 24.134], [8.783, 6.796, 20.755], [5.176, 6.657, 19.051], [8.577, 4.882, 24.125], [9.668, 10.167, 18.509], [5.911, 10.128, 23.026], [3.358, 2.891, 20.371], [6.422, 4.481, 15.456], [5.93, 10.366, 12.465], [2.074, 1.387, 22.548], [4.797, 8.376, 22.743], [7.443, 10.189, 17.608], [7.287, 6.633, 24.504], [2.661, 2.588, 15.718], [0.668, 6.632, 23.033], [5.916, 6.628, 23.031], [3.333, 4.875, 24.138], [10.022, 2.97, 19.111], [3.687, 8.052, 19.305], [5.784, 1.478, 19.049], [0.704, 8.65, 18.95], [3.401, 10.202, 20.615], [8.734, 8.212, 18.599], [8.666, 10.39, 12.517], [9.699, 0.065, 16.464], [0.608, 1.193, 18.91], [4.732, 9.669, 17.019], [3.919, 5.275, 19.8], [8.842, 5.105, 13.159], [0.251, 6.334, 17.264], [7.947, 0.755, 16.084], [0.951, 4.659, 16.75], [4.325, 3.932, 17.417], [10.121, 6.858, 19.147], [6.458, 8.6, 16.616], [8.287, 6.911, 12.586], [2.261, 0.116, 14.996], [7.63, 5.583, 16.38], [10.108, 3.391, 17.019], [7.645, 7.297, 15.562], [3.626, 0.779, 16.374], [8.607, 1.616, 18.614], [1.38, 1.663, 14.283], [6.339, 5.3, 12.745], [5.202, 1.756, 15.624]]}, "structure_after_r2SCAN": {"cell_angstrom": [10.5, 10.5, 30.0], "elements": "Si O O Si O O O O O O O O O O Si O O O O Si O Si O Si O O O Si O O Si O Si Si O O O O O Si O O Si Si Si Si Si O O O O O O Si Si O O O Si Si Si Si O O O O O O Si Si O O O O Hf O O Hf Hf O O Hf O O O O O Hf Hf O O Hf Hf O O Hf O O O O O Hf O O O Hf Hf Hf O O Hf O O O Hf O O O O O O O O Hf O Hf Hf Hf Hf O O O O O O O O Hf Hf Hf Hf O O O O O O O O O O Sn O Te Te O Sn Sn O O Te O O Sn O Te O O", "tags": "100111110011010010000000101011011001100100010100000110010011110011111001221221222221111112221121211121212221121212221122112211212111221212221111111111111111111111111111", "positions_angstrom": [[5.794, 5.451, 9.988], [6.033, 1.217, 6.476], [3.886, 8.082, 8.792], [3.046, 2.81, 11.572], [4.588, 3.238, 11.892], [1.734, 6.62, 11.816], [0.523, 9.024, 12.106], [6.6, 4.084, 10.235], [4.447, 2.524, 8.203], [1.002, 2.716, 5.439], [2.674, 2.184, 13.034], [8.8, 5.212, 15.05], [8.086, 0.843, 8.162], [1.61, 8.22, 9.951], [3.244, 1.565, 8.732], [6.092, 9.52, 8.008], [2.129, 4.078, 11.205], [9.304, 9.105, 8.211], [6.905, 5.936, 6.205], [1.547, 9.244, 6.043], [5.449, 5.414, 8.455], [9.769, 4.477, 8.672], [0.288, 3.91, 7.572], [2.596, 6.413, 6.166], [7.277, 1.645, 10.888], [10.462, 9.365, 5.764], [9.998, 0.207, 10.214], [6.982, 0.121, 7.178], [4.49, 5.572, 10.988], [3.903, 4.894, 13.769], [2.14, 1.703, 6.054], [0.167, 4.862, 12.683], [6.731, 6.852, 12.098], [4.805, 9.402, 8.979], [7.857, 9.764, 6.11], [8.945, 3.318, 9.483], [5.642, 7.894, 12.666], [8.753, 5.523, 7.982], [1.642, 5.239, 5.568], [4.753, 4.786, 12.418], [5.622, 3.816, 6.303], [9.032, 7.354, 6.147], [8.516, 5.862, 6.418], [10.158, 10.385, 11.827], [4.952, 2.414, 6.652], [1.825, 8.215, 11.552], [9.152, 8.893, 6.576], [4.192, 6.049, 6.146], [2.104, 0.169, 5.502], [2.278, 7.878, 5.461], [9.487, 4.816, 5.557], [2.937, 1.815, 10.3], [3.245, 8.91, 12.13], [5.515, 5.344, 6.819], [2.284, 7.912, 8.543], [5.193, 9.309, 10.478], [2.138, 6.531, 7.721], [2.01, 1.713, 7.69], [8.781, 10.253, 9.226], [4.88, 9.168, 12.018], [0.999, 5.228, 11.339], [7.825, 3.148, 10.671], [3.814, 0.082, 8.57], [1.738, 9.137, 7.646], [0.129, 5.232, 9.93], [0.5, 1.075, 12.48], [7.658, 9.721, 10.29], [8.356, 3.525, 12.149], [7.3, 0.18, 11.583], [0.465, 4.179, 5.982], [3.65, 2.209, 5.704], [6.69, 6.722, 10.471], [6.836, 10.321, 24.38], [1.588, 3.31, 24.398], [7.129, 8.626, 20.307], [1.588, 10.314, 24.386], [4.031, 6.807, 24.447], [1.643, 8.746, 20.315], [5.46, 3.31, 22.906], [9.275, 3.314, 24.444], [6.835, 3.317, 24.374], [0.215, 10.315, 22.914], [9.277, 6.817, 24.438], [8.922, 5.143, 19.1], [5.27, 6.92, 16.965], [8.192, 10.378, 20.207], [8.194, 3.243, 20.559], [4.511, 3.548, 19.117], [7.292, 5.105, 20.398], [1.588, 6.817, 24.396], [4.031, 3.305, 24.442], [0.217, 3.316, 22.923], [1.745, 4.823, 20.333], [0.403, 3.252, 20.731], [9.6, 5.065, 22.628], [4.359, 10.234, 19.077], [1.624, 8.562, 22.434], [6.003, 5.046, 18.854], [5.695, 10.296, 20.756], [5.722, 3.397, 20.815], [6.872, 8.564, 22.429], [4.297, 3.788, 15.464], [9.599, 8.566, 22.622], [0.738, 6.734, 20.525], [1.627, 5.067, 22.441], [8.13, 8.565, 24.011], [2.88, 1.557, 24.019], [6.946, 1.597, 20.239], [1.01, 4.447, 18.461], [6.874, 5.072, 22.425], [1.648, 1.429, 20.175], [4.031, 10.307, 24.444], [6.679, 10.016, 15.042], [9.277, 10.315, 24.437], [8.127, 1.565, 24.008], [6.871, 1.566, 22.422], [5.747, 8.647, 18.791], [5.76, 6.88, 20.725], [9.599, 1.568, 22.624], [4.344, 1.558, 22.622], [0.482, 10.343, 20.88], [2.829, 1.016, 18.262], [4.349, 5.061, 22.631], [2.88, 8.557, 24.02], [8.344, 6.983, 20.65], [4.721, 6.81, 18.92], [8.127, 5.065, 24.011], [9.225, 10.352, 18.401], [5.461, 10.311, 22.912], [2.897, 3.074, 20.243], [6.19, 4.541, 15.453], [5.896, 10.429, 12.424], [1.624, 1.57, 22.434], [4.348, 8.559, 22.629], [6.983, 10.383, 17.522], [6.837, 6.816, 24.39], [2.363, 2.762, 15.616], [0.218, 6.816, 22.919], [5.466, 6.811, 22.916], [2.883, 5.058, 24.024], [9.572, 3.149, 19.016], [3.251, 8.233, 19.214], [5.323, 1.657, 18.952], [0.255, 8.833, 18.841], [2.95, 10.383, 20.512], [8.286, 8.379, 18.472], [8.647, 10.44, 12.497], [9.225, 0.245, 16.371], [0.158, 1.373, 18.807], [4.314, 9.811, 16.923], [3.476, 5.453, 19.718], [8.794, 5.148, 13.103], [-0.178, 6.517, 17.176], [7.482, 0.922, 15.99], [0.476, 4.838, 16.643], [3.922, 4.193, 17.318], [9.681, 7.04, 19.038], [6.071, 8.742, 16.549], [8.272, 6.958, 12.545], [1.92, 0.295, 14.926], [7.335, 5.759, 16.28], [9.659, 3.559, 16.941], [7.249, 7.44, 15.436], [3.263, 0.941, 16.302], [8.15, 1.807, 18.519], [1.168, 1.865, 14.144], [6.288, 5.369, 12.741], [4.899, 1.904, 15.664]]}, "run_times": ["melt and quench of 2 cells with the learned potential PET-MAD, 64 runs (168 atoms): 2,907 to 5,144 s each on 4 vCPUs (AMD EPYC).", "r²SCAN relaxation, 128 runs (168 atoms): 144 to 926 s each on 16 vCPUs (AMD EPYC, Intel Xeon).", "HSE06 single point, 4 runs (168 atoms): 432 to 620 s each on 16 vCPUs (AMD EPYC)."]}